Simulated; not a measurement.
{"material": "amorphous Lu₀.₉Al₀.₁O₁.₅ on monolayer MoS₂", "family": "amorphous insulators on monolayer channels", "design": {"channel": "MoS2", "host": "Lu", "guest": "Al", "share": 0.1, "nitrogen": 0}, "what": "one periodic stack of amorphous Lu₀.₉Al₀.₁O₁.₅ and monolayer MoS₂, with two interfaces", "formula": "Al4Lu40Mo12H8O70S24", "method": "A stack is periodic, with one perfect trigonal prismatic sheet of 12 formula units between the two faces of a film of the insulator. The film was melted and quenched alone by the learned potential PET-MAD, with every mass set to 25 u, and four hydrogens on each face, which extra anions balance (two H₂O in an oxide). Restraints kept it within 21 Å, the anions apart, and each hydrogen on an anion near its face. That potential, with D3's dispersion, laid the sheet on the film and set the stack's height. Then r²SCAN+rVV10 relaxed its atoms for up to about eight steps at Γ, and r²SCAN at one other k-point lined up the sheet and the film's middle by the potentials at their atoms. The insulator's edges are medians over 6 cells of the glass alone, which PET-MAD quenched and r²SCAN relaxed. They are from PBE0 with 1/ε∞ of exact exchange, in one snapshot of PET-MAD's zero-point and 300 K vibrations. The sheet is cut from the 2H crystal, as r²SCAN+rVV10 relaxes that. Its edges are the free sheet's in HSE06, each moved as spin–orbit coupling moves r²SCAN's. The code is our DFT code, but for the crystal, the spin–orbit shifts and the glass's ε∞, which are VASP's.", "check_against_measurements": {"summary": "This method failed its check, against 20 barriers for holes by photoemission on MoS₂ and WS₂ of one or more layers. A change of insulator was 1.31 eV off (root mean square), where 0.5 was allowed and predicting no change gives 1.28. The values were 1.0 eV off, and the worst, one each of TiO₂ and ZnO, 2.5 eV. Three changes of channel on silica were 0.95 eV off, against 0.57. Six conduction edges by internal photoemission were from 0.4 eV too low to 1.4 eV too high. These figures are from before hydrogen was tethered to the anions in the melt. The channel's gap, which the barrier for electrons subtracts, is unchecked, as are the density, the permittivity and the bonds.", "properties": {}}, "caveats": ["The barriers rest on the dipoles of the film's faces, which the potential and the assumed amount of hydrogen set, and the standard errors leave that out. The potential feels no long-range field, and nothing keeps a film unpolarised. So a stack's barriers are for the film's middle, between faces whose own can differ by 2 eV. An insulator that is grown on a sheet may meet it quite differently, and its screening of the sheet's gap isn't included.", "A stack has a gap if r²SCAN gives it over 0.3 eV at its one k-point. The others are averaged in, and the mean is unsound if they are the majority.", "By our own rule, a cell is partly crystallised if its cations' strongest Bragg peak is over half a perfect crystal's. Glassy ones have 0.15 to 0.4 of it, and some lie between.", "The hybrid's gaps of these glasses can miss those of real films by about 2 eV either way. Silica's is 9.9 eV against a measured 8.9 (Afanas'ev and Stesmans, 2000).", "The quick quench leaves defects in some films, such as molecules of water, or silicon with under four anions."], "this_stack": {"electron_barrier_ev": 2.931, "hole_barrier_ev": 0.705, "r2scan_gap_at_one_k_point_ev": 1.317}, "mean_of_all_stacks": {"electron_barrier_ev": 3.189, "hole_barrier_ev": 0.446, "percent_with_a_gap": 100.0}, "partly_crystallised": false, "strongest_bragg_peak_of_the_cations": 0.366, "closest_pair_across_without_hydrogen": {"atoms": "S–O", "angstrom": 2.87}, "hydrogens_on_no_anion": 0, "oxygens_with_two_or_more_hydrogens": 0, "quench_ps": 14.7, "structure_from_learned_potential": {"lattice_angstrom": [[11.0, 0.0, 0.0], [-5.5, 9.526, 0.0], [0.0, 0.0, 23.613]], "sites_fractional": [["Mo", 0.1812, 0.6842, 0.0704], ["S", 0.8475, 0.3515, 0.0034], ["S", 0.8469, 0.3522, 0.1347], ["Mo", 0.3484, 0.0201, 0.0689], ["S", 0.016, 0.685, 0.0041], ["S", 0.014, 0.6839, 0.1359], ["Mo", 0.1825, 0.1843, 0.0667], ["S", 0.8495, 0.8512, 0.0042], ["S", 0.8473, 0.851, 0.1355], ["Mo", 0.3475, 0.5175, 0.0675], ["S", 0.0126, 0.1832, 0.0024], ["S", 0.0191, 0.1841, 0.1333], ["Mo", 0.5162, 0.8529, 0.0712], ["S", 0.1805, 0.5187, 0.003], ["S", 0.1822, 0.5164, 0.1351], ["Mo", 0.5154, 0.3524, 0.0662], ["S", 0.1807, 0.0153, 0.0025], ["S", 0.1838, 0.0214, 0.1346], ["Mo", 0.6823, 0.6839, 0.0694], ["S", 0.3483, 0.3527, 0.0004], ["S", 0.3494, 0.3515, 0.1311], ["Mo", 0.8483, 0.0178, 0.0694], ["S", 0.517, 0.6881, 0.0044], ["S", 0.5137, 0.6817, 0.1348], ["Mo", 0.6804, 0.185, 0.0692], ["S", 0.3504, 0.8522, 0.0058], ["S", 0.3484, 0.8546, 0.1361], ["Mo", 0.8483, 0.5187, 0.0693], ["S", 0.5151, 0.1836, 0.0018], ["S", 0.5134, 0.189, 0.1332], ["Mo", 0.0156, 0.8511, 0.0699], ["S", 0.6846, 0.5208, 0.0023], ["S", 0.6795, 0.5157, 0.1342], ["Mo", 0.0147, 0.3506, 0.0689], ["S", 0.6805, 0.0175, 0.0044], ["S", 0.6835, 0.0214, 0.1362], ["O", 0.3293, 0.5519, 0.7687], ["O", 0.2267, 0.1619, 0.3458], ["O", 0.7698, 0.5621, 0.4318], ["O", 0.552, 0.1197, 0.4243], ["O", 0.3531, 0.6995, 0.2573], ["Lu", 0.2844, 0.3478, 0.5147], ["Lu", 0.1174, 0.2242, 0.2796], ["O", 0.5226, 0.2575, 0.6711], ["O", 0.998, 0.977, 0.5096], ["O", 0.1585, 0.3988, 0.3351], ["O", 0.6898, 0.4276, 0.771], ["O", 0.0066, 0.0415, 0.7643], ["O", 0.2117, 0.5837, 0.6524], ["Lu", 0.8849, 0.4189, 0.7893], ["O", 0.5479, 0.0662, 0.6048], ["Lu", 0.6486, 0.9945, 0.3912], ["O", 0.6157, 0.7237, 0.7931], ["Lu", 0.2405, 0.6268, 0.3369], ["Lu", 0.0682, 0.4977, 0.5076], ["Lu", 0.8909, 0.12, 0.7224], ["O", 0.1603, 0.0639, 0.6078], ["O", 0.6696, 0.9866, 0.2934], ["O", 0.4252, 0.8301, 0.368], ["O", 0.9638, 0.28, 0.2439], ["O", 0.2427, 0.004, 0.8435], ["Lu", 0.3929, 0.7014, 0.4546], ["O", 0.5245, 0.9117, 0.8297], ["O", 0.9279, 0.4643, 0.7023], ["Lu", 0.8114, 0.9035, 0.3059], ["O", 0.7787, 0.4337, 0.3105], ["O", 0.7647, 0.2137, 0.3592], ["Lu", 0.4227, 0.2208, 0.2929], ["O", 0.8566, 0.0842, 0.4385], ["Al", 0.5348, 0.2772, 0.7458], ["O", 0.9193, 0.4495, 0.5746], ["O", 0.2494, 0.8369, 0.6167], ["Lu", 0.122, 0.674, 0.7063], ["O", 0.0175, 0.6885, 0.5072], ["Lu", 0.0989, 0.8817, 0.3161], ["O", 0.4905, 0.7616, 0.6241], ["O", 0.436, 0.6226, 0.8771], ["Lu", 0.0008, 0.6641, 0.4131], ["O", 0.0873, 0.6857, 0.3262], ["O", 0.6627, 0.6754, 0.2661], ["O", 0.8795, 0.759, 0.3357], ["O", 0.3979, 0.3146, 0.7578], ["O", 0.6459, 0.9646, 0.7203], ["O", 0.3908, 0.3999, 0.5943], ["Lu", 0.4529, 0.9187, 0.2804], ["O", 0.7943, 0.1938, 0.785], ["Lu", 0.6978, 0.3395, 0.4078], ["Lu", 0.3341, 0.0523, 0.4146], ["O", 0.9159, 0.4249, 0.438], ["Lu", 0.4687, 0.5073, 0.8091], ["O", 0.5074, 0.1114, 0.7649], ["Lu", 0.4887, 0.7311, 0.723], ["O", 0.2845, 0.6471, 0.5352], ["Al", 0.3137, 0.7159, 0.6036], ["O", 0.2899, 0.1949, 0.4589], ["O", 0.3256, 0.9988, 0.3179], ["O", 0.2474, 0.7229, 0.8887], ["Lu", 0.6673, 0.6142, 0.3656], ["Lu", 0.1496, 0.9002, 0.544], ["Lu", 0.2155, 0.5358, 0.8461], ["O", 0.7201, 0.8821, 0.8991], ["O", 0.1097, 0.9008, 0.4075], ["O", 0.5973, 0.6201, 0.6899], ["Lu", 0.0292, 0.3882, 0.6358], ["Lu", 0.6754, 0.9757, 0.6273], ["Lu", 0.036, 0.9522, 0.6886], ["O", 0.521, 0.3551, 0.3647], ["O", 0.9621, 0.0987, 0.3414], ["O", 0.333, 0.9706, 0.4983], ["Al", 0.5768, 0.7891, 0.8549], ["O", 0.02, 0.9867, 0.2526], ["Lu", 0.5662, 0.6001, 0.6018], ["Lu", 0.5516, 0.0693, 0.5125], ["O", 0.6585, 0.3038, 0.5205], ["Lu", 0.3033, 0.2607, 0.6643], ["Lu", 0.0621, 0.0776, 0.4255], ["O", 0.823, 0.2013, 0.6476], ["O", 0.5691, 0.8947, 0.477], ["O", 0.7148, 0.5121, 0.6141], ["O", 0.4129, 0.5173, 0.4611], ["O", 0.9692, 0.7424, 0.6981], ["O", 0.3383, 0.8307, 0.7298], ["Lu", 0.9881, 0.1048, 0.5799], ["Lu", 0.7556, 0.2295, 0.2732], ["Lu", 0.9691, 0.2848, 0.3926], ["O", 0.7079, 0.6907, 0.533], ["O", 0.7772, 0.0234, 0.5509], ["Lu", 0.7632, 0.5757, 0.6983], ["Lu", 0.2107, 0.1398, 0.8], ["Lu", 0.7023, 0.3005, 0.6111], ["O", 0.4475, 0.5738, 0.3431], ["O", 0.8674, 0.9698, 0.6529], ["Lu", 0.3033, 0.8674, 0.8196], ["O", 0.1353, 0.3022, 0.4436], ["Al", 0.6224, 0.0491, 0.7806], ["Lu", 0.397, 0.0109, 0.676], ["Lu", 0.3281, 0.3755, 0.3869], ["O", 0.9969, 0.3802, 0.8585], ["O", 0.5464, 0.1447, 0.2539], ["O", 0.093, 0.3272, 0.5559], ["O", 0.3394, 0.3423, 0.2557], ["O", 0.2495, 0.0616, 0.7137], ["O", 0.7038, 0.8206, 0.3902], ["Lu", 0.7947, 0.5485, 0.5259], ["Lu", 0.7638, 0.8827, 0.4872], ["O", 0.1013, 0.6208, 0.7938], ["O", 0.0959, 0.2439, 0.674], ["Lu", 0.4377, 0.5661, 0.2548], ["O", 0.1815, 0.6183, 0.4264], ["O", 0.2601, 0.3333, 0.8536], ["H", 0.8671, 0.5191, 0.3037], ["H", 0.016, 0.9619, 0.2132], ["H", 0.9988, 0.344, 0.2123], ["H", 0.7239, 0.6539, 0.2445], ["H", 0.9547, 0.2845, 0.8708], ["H", 0.8028, 0.8783, 0.8896], ["H", 0.2699, 0.3248, 0.8938], ["H", 0.3111, 0.751, 0.9202]]}, "structure_after_r2scan": {"lattice_angstrom": [[11.0, 0.0, 0.0], [-5.5, 9.526, 0.0], [0.0, 0.0, 23.613]], "sites_fractional": [["Mo", 0.2286, 0.7252, 0.0643], ["S", 0.8949, 0.3925, 0.9976], ["S", 0.8954, 0.3934, 0.1296], ["Mo", 0.3962, 0.0604, 0.0641], ["S", 0.0637, 0.7269, 0.9975], ["S", 0.0624, 0.7263, 0.1304], ["Mo", 0.2303, 0.2258, 0.0629], ["S", 0.8963, 0.8924, 0.9976], ["S", 0.894, 0.8917, 0.1286], ["Mo", 0.3948, 0.5595, 0.0633], ["S", 0.062, 0.2253, 0.997], ["S", 0.0649, 0.2248, 0.1288], ["Mo", 0.5626, 0.8927, 0.0648], ["S", 0.2275, 0.5581, 0.9975], ["S", 0.2275, 0.557, 0.13], ["Mo", 0.5636, 0.3938, 0.0621], ["S", 0.2298, 0.0587, 0.9971], ["S", 0.2302, 0.0607, 0.1303], ["Mo", 0.7278, 0.7254, 0.0632], ["S", 0.3959, 0.3939, 0.9963], ["S", 0.3979, 0.3939, 0.1284], ["Mo", 0.8952, 0.0592, 0.0634], ["S", 0.561, 0.7262, 0.9982], ["S", 0.5612, 0.7243, 0.1305], ["Mo", 0.7282, 0.2258, 0.0638], ["S", 0.3967, 0.8933, 0.999], ["S", 0.3952, 0.893, 0.1308], ["Mo", 0.8964, 0.5605, 0.0636], ["S", 0.5622, 0.225, 0.9968], ["S", 0.5625, 0.2288, 0.1292], ["Mo", 0.0636, 0.8931, 0.0639], ["S", 0.7309, 0.5612, 0.9964], ["S", 0.7287, 0.559, 0.1292], ["Mo", 0.0618, 0.3916, 0.0635], ["S", 0.7278, 0.0588, 0.9977], ["S", 0.7295, 0.0601, 0.1305], ["O", 0.3168, 0.5437, 0.7709], ["O", 0.2201, 0.1521, 0.347], ["O", 0.7556, 0.5474, 0.436], ["O", 0.5332, 0.0967, 0.4275], ["O", 0.3425, 0.6809, 0.2565], ["Lu", 0.2696, 0.3419, 0.5167], ["Lu", 0.1091, 0.2066, 0.281], ["O", 0.511, 0.2436, 0.6759], ["O", 0.9824, 0.966, 0.5116], ["O", 0.1428, 0.3819, 0.3335], ["O", 0.6724, 0.4154, 0.7759], ["O", 0.9888, 0.0268, 0.7677], ["O", 0.1951, 0.5745, 0.6558], ["Lu", 0.8695, 0.4094, 0.7927], ["O", 0.5326, 0.0551, 0.6073], ["Lu", 0.6341, 0.9832, 0.3927], ["O", 0.6021, 0.7176, 0.7943], ["Lu", 0.2257, 0.6094, 0.3375], ["Lu", 0.0516, 0.4802, 0.5078], ["Lu", 0.8798, 0.1118, 0.7246], ["O", 0.1453, 0.0523, 0.6116], ["O", 0.6554, 0.9686, 0.2965], ["O", 0.4126, 0.8081, 0.369], ["O", 0.9397, 0.2408, 0.2405], ["O", 0.2343, 0.0091, 0.8499], ["Lu", 0.3769, 0.6878, 0.4558], ["O", 0.5234, 0.9126, 0.8357], ["O", 0.9054, 0.4535, 0.7044], ["Lu", 0.7983, 0.8862, 0.3098], ["O", 0.7218, 0.3943, 0.2754], ["O", 0.7453, 0.2114, 0.3588], ["Lu", 0.4298, 0.2156, 0.2938], ["O", 0.8395, 0.0739, 0.439], ["Al", 0.5185, 0.2643, 0.7501], ["O", 0.9041, 0.4387, 0.5758], ["O", 0.2367, 0.8268, 0.6182], ["Lu", 0.1048, 0.663, 0.7103], ["O", 0.0056, 0.6795, 0.5083], ["Lu", 0.0915, 0.8763, 0.319], ["O", 0.474, 0.7485, 0.6265], ["O", 0.4277, 0.62, 0.8802], ["Lu", 0.987, 0.6548, 0.4136], ["O", 0.0862, 0.6837, 0.3264], ["O", 0.6563, 0.6636, 0.2667], ["O", 0.8667, 0.7372, 0.3403], ["O", 0.3831, 0.3044, 0.7607], ["O", 0.6296, 0.9561, 0.7231], ["O", 0.3742, 0.386, 0.5966], ["Lu", 0.4359, 0.8975, 0.2833], ["O", 0.7855, 0.1863, 0.7878], ["Lu", 0.6765, 0.3181, 0.4228], ["Lu", 0.3215, 0.0493, 0.4163], ["O", 0.9019, 0.4132, 0.4385], ["Lu", 0.4586, 0.5, 0.8107], ["O", 0.4911, 0.0989, 0.7723], ["Lu", 0.4731, 0.7198, 0.7242], ["O", 0.2681, 0.63, 0.5372], ["Al", 0.2968, 0.7019, 0.6052], ["O", 0.2742, 0.1889, 0.4617], ["O", 0.321, 0.9918, 0.3218], ["O", 0.2494, 0.7302, 0.8872], ["Lu", 0.6523, 0.6011, 0.3723], ["Lu", 0.1341, 0.8884, 0.5461], ["Lu", 0.2035, 0.5335, 0.8462], ["O", 0.721, 0.8678, 0.8992], ["O", 0.0976, 0.8939, 0.4098], ["O", 0.5768, 0.6004, 0.6931], ["Lu", 0.0139, 0.3784, 0.638], ["Lu", 0.6607, 0.9638, 0.6298], ["Lu", 0.0198, 0.9386, 0.6916], ["O", 0.5121, 0.3392, 0.3711], ["O", 0.9524, 0.0815, 0.3433], ["O", 0.3153, 0.9594, 0.5002], ["Al", 0.5703, 0.784, 0.8569], ["O", 0.0076, 0.9701, 0.2536], ["Lu", 0.55, 0.5858, 0.6044], ["Lu", 0.5312, 0.0474, 0.5156], ["O", 0.6458, 0.2887, 0.5194], ["Lu", 0.2859, 0.2486, 0.6665], ["Lu", 0.0459, 0.0685, 0.4288], ["O", 0.809, 0.1911, 0.6498], ["O", 0.5533, 0.8791, 0.4791], ["O", 0.6956, 0.4954, 0.6157], ["O", 0.4038, 0.5079, 0.4621], ["O", 0.9513, 0.7288, 0.6995], ["O", 0.3231, 0.8212, 0.734], ["Lu", 0.9727, 0.093, 0.5819], ["Lu", 0.7334, 0.2024, 0.271], ["Lu", 0.9516, 0.2719, 0.3915], ["O", 0.6977, 0.6827, 0.5375], ["O", 0.7618, 0.012, 0.553], ["Lu", 0.7469, 0.5571, 0.7004], ["Lu", 0.1937, 0.1336, 0.8023], ["Lu", 0.6878, 0.2866, 0.6126], ["O", 0.435, 0.5536, 0.3431], ["O", 0.8539, 0.9613, 0.6558], ["Lu", 0.3097, 0.8859, 0.8212], ["O", 0.1192, 0.2969, 0.4448], ["Al", 0.6145, 0.0432, 0.7836], ["Lu", 0.3801, 0.998, 0.678], ["Lu", 0.3139, 0.361, 0.3891], ["O", 0.9862, 0.374, 0.8629], ["O", 0.5236, 0.1107, 0.2476], ["O", 0.0768, 0.3155, 0.5588], ["O", 0.3326, 0.3246, 0.254], ["O", 0.2343, 0.0494, 0.7184], ["O", 0.6918, 0.8079, 0.3936], ["Lu", 0.7865, 0.5428, 0.5296], ["Lu", 0.7483, 0.8699, 0.4897], ["O", 0.0783, 0.6013, 0.7962], ["O", 0.0835, 0.2378, 0.6782], ["Lu", 0.4311, 0.5495, 0.2563], ["O", 0.166, 0.6042, 0.4265], ["O", 0.2456, 0.3316, 0.8545], ["H", 0.8003, 0.4856, 0.2844], ["H", 0.9972, 0.9403, 0.2145], ["H", 0.9796, 0.3205, 0.2153], ["H", 0.7169, 0.6301, 0.2529], ["H", 0.9462, 0.2765, 0.8724], ["H", 0.8062, 0.8876, 0.8801], ["H", 0.2512, 0.321, 0.8949], ["H", 0.3264, 0.7516, 0.9124]]}, "definitions": "The barrier for holes is the channel's valence edge less the insulator's, and that for electrons is the insulator's conduction edge less the channel's. By our own rule, the glass's valence edge passes over one filled level for every 20 anions, which in oxides usually puts it 0.2 to 0.7 eV under the highest, and with nitrogen can put it further. Its conduction edge passes over up to as many empty levels that are spread over fewer than ten atoms.", "run_times": ["r²SCAN and HSE06 on the channel in our DFT code, 2 runs (3 to 12 atoms): 8 to 30 s each on 16 vCPUs (AMD EPYC, Intel Xeon).", "melt, quench and vibrations of the glass with PET-MAD, 6 runs (100 atoms): 1,459 to 2,030 s each on 4 vCPUs (AMD EPYC, Intel Xeon).", "r²SCAN relaxation of the glass in our DFT code, 6 runs (100 atoms): 178 to 624 s each on 16 vCPUs (AMD EPYC, Intel Xeon).", "levels of the glass in our DFT code, once with HSE06 and twice with dielectric-dependent PBE0, 6 runs (100 atoms): 453 to 827 s each on 16 vCPUs (AMD EPYC, Intel Xeon).", "melt and quench of the film with PET-MAD, 16 runs (122 atoms): 729 to 2,105 s each on 4 vCPUs (AMD EPYC, Intel Xeon).", "relaxation of the sheet on the film with PET-MAD and D3, 16 runs (158 atoms): 280 to 616 s each on 4 vCPUs (AMD EPYC, Intel Xeon).", "r²SCAN+rVV10 relaxation of the stack in our DFT code, 16 runs (158 atoms): 95 to 241 s each on 16 vCPUs (AMD EPYC, Intel Xeon)."]}